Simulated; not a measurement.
{"formula": "YInTe3", "space_group": "Ama2", "property": "band gap", "method": {"name": "HSE06, without phonons or spin–orbit coupling, but for the values that name the coupling", "program": "dft", "known_error": "In our tests on 150 semiconductors to which it gave 1 to 4 eV, HSE06 missed the measured gap by 0.3 eV on average, and was up to about 1 eV too narrow in ionic ones."}, "notes": ["HSE06's band edges were sought on its k-mesh, at points where the ground state's bands lie at or near their edges, and where its own levels pointed to a narrower gap. So a place that symmetry doesn't fix is usually taken from those bands, and is only rough.", "The change that spin–orbit coupling makes to the gap is from HSE06 made self-consistent with it.", "In our tests on 16 gaps under 4 eV, HSE06 with the coupling was 0.2 eV narrower than measured on average, and it can be 1 eV narrower in an ionic crystal.", "Coordinates of k are in the reciprocal axes of the conventional cell."], "values": {"band_gap_eV": 1.43, "gap_type": "indirect", "valence_top_at": "Γ", "conduction_bottom_at": "zone-boundary point k = (0, 1, 0)", "least_direct_gap_eV": 1.58, "least_direct_gap_at": "near k = (0, 0.7, 0)", "band_gap_with_spin_orbit_eV": 1.19, "least_direct_gap_with_spin_orbit_eV": 1.28}, "structure": {"cell": {"a": 4.418, "b": 23.582, "c": 7.241}, "sites": [["Y", "4b", 0.25, 0.1684, 0], ["In", "4b", 0.25, 0.3759, 0.0702], ["Te", "4b", 0.25, 0.0679, 0.7297], ["Te", "4b", 0.25, 0.2709, 0.2661], ["Te", "4b", 0.25, 0.3966, 0.6966]], "relaxed_in": "r²SCAN+rVV10", "starting_structure": "a calculated one from the Alexandria database"}, "ground_state": {"method": "r²SCAN+rVV10", "program": "dft", "energy_above_hull_meV_per_atom": 41, "band_gap_eV": 1.07, "band_gap_with_spin_orbit_eV": 0.85, "magnetic_order": "none"}, "notes_on_the_results": {"notes": ["At their nearest, the two edges' k-points lie 0.27 Å⁻¹ apart."]}, "run_times": {"this_property": ["HSE06 single point with band energies, 2 runs (10 atoms): 23 s (12 k-points, bands at 3 k-points) and 53 s (48 k-points, bands at 2 k-points) on 16 vCPUs.", "HSE06+SOC single point with band energies (10 atoms, 12 k-points, bands at 3 k-points): 2.1 min on 32 vCPUs (AMD EPYC).", "Together these used 86 vCPU-minutes."]}}